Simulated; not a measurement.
{"formula": "Ti3VIr2", "space_group": "P-3m1", "property": "electric field gradients and quadrupole couplings", "method": {"name": "r²SCAN", "program": "dft", "known_error": "These runs use the DFT code's usual PAW data, as the ground state did."}, "notes": ["The gradients are for atoms at rest. Vzz is the tensor's principal value of largest size. A coupling is the size of eQVzz/h, for the isotope's tabulated quadrupole moment Q (Stone, IAEA, INDC(NDS)-0833, 2021). A site's number counts its element's sites in the structure's order.", "Spin–orbit coupling is left out, which can move the gradients at and beside Ir. In our tests it moved some heavy elements' by next to nothing, and Bi's in Bi₂Se₃ by over half.", "The gradients are those of the magnetic state, whose order, uneven filling of the orbitals or slight distortion can give a site a gradient or an asymmetry that the structure's symmetry forbids. Where it makes a site's atoms differ, the largest is given. An NQR line leaves out the hyperfine field of that order, which would split it.", "The remaining notes are on the crystal's structure and ground state.", "r²SCAN can give a metal moments that are too large, or that the real one lacks, and can choose the wrong order."], "caution": "Some of these results are doubtful; see the notes after them.", "values": {"sites": {"Ti1": {"Vzz_1e21_V_per_m2": 1.82, "asymmetry": 0.0, "isotope": "49Ti", "quadrupole_coupling_size_MHz": 10.9, "highest_NQR_line_MHz": 2.33}, "Ti2": {"Vzz_1e21_V_per_m2": -1.41, "asymmetry": 0.0, "isotope": "49Ti", "quadrupole_coupling_size_MHz": 8.42, "highest_NQR_line_MHz": 1.8}, "V": {"Vzz_1e21_V_per_m2": -0.2, "asymmetry": 0.0, "isotope": "51V", "quadrupole_coupling_size_MHz": 0.256, "highest_NQR_line_MHz": 0.055}, "Ir": {"Vzz_1e21_V_per_m2": 1.63, "asymmetry": 0.0, "Vzz_axis": "along c (towards a neighbouring Ti)", "isotope": "191Ir", "quadrupole_coupling_size_MHz": 32.2, "highest_NQR_line_MHz": 16.1}}}, "structure": {"cell": {"a": 4.384, "c": 5.315}, "sites": [["Ti", "1a", 0, 0, 0], ["Ti", "2d", "1/3", "2/3", 0.3365], ["V", "1b", 0, 0, 0.5], ["Ir", "2d", "1/3", "2/3", 0.8302]], "relaxed_in": "r²SCAN", "starting_structure": "a guess, made by putting other elements into another crystal's structure, and relaxing or resizing it with learned potentials"}, "ground_state": {"method": "r²SCAN", "program": "dft", "energy_above_hull_meV_per_atom": 0, "magnetic_order": "ferromagnetic"}, "notes_on_the_results": {"notes": ["By Löwdin's projections in the DFT code, Ir's d orbitals hold 7.95 electrons, and dxy + dx²−y² − (dxz + dyz)/2 − dz² is 0.00, with z along the axis of Vzz. These counts move charge from anions to cations, so they compare only between sites with like neighbours, and to about 0.03 electron. A positive imbalance makes Vzz more positive, but uneven p orbitals, which aren't counted, often outweigh it.", "The gradient at Ir is less sure than the known error says.", "At Ti1, Ti2 and V, a coarser mesh of k-points may change the gradient by up to a quarter, or by 0.04 × 10²¹ V/m² where it is small."]}, "run_times": {"this_property": ["r²SCAN single point with electric field gradients (6 atoms, 5,808 k-points, spin-polarised): 81 s on 16 vCPUs (Intel Xeon).", "r²SCAN single point with electric field gradients on a coarser k-mesh as a check (6 atoms, 2,304 k-points, spin-polarised): 2.8 min on 4 vCPUs (Intel Xeon).", "r²SCAN single point (6 atoms, 1,152 k-points, spin-polarised): 75 s on 4 vCPUs (AMD EPYC).", "Together these used 38 vCPU-minutes."]}}